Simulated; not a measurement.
{"formula": "Cu2HgGeTe2Se2", "space_group": "C2", "property": "point defect", "of": {"defect": "interstitial H"}, "method": {"name": "HSE06 supercell at one k-point, with the atoms held where r²SCAN+rVV10 left them after a search in PBEsol, and corrected for its size", "program": "VASP 6.6.1, with our DFT code for the band gap and the permittivities, and pydefect 0.10.1 for the correction", "known_error": "Hydrogen's levels were 0.09 eV from measured ones on average in eight semiconductors; those tests had no host whose gap r²SCAN closes."}, "notes": ["Charges from +1 to −1 were calculated, in a supercell of 48 atoms whose images lie 11.1 Å apart. There, at one mean-value k-point, away from Γ, VASP relaxed twelve defect structures with PBEsol, and then, with r²SCAN+rVV10, the best at each charge that the defect held. A relaxation stops, often at its first step in the second functional, once it is predicted to gain under 4 meV more in the first or 8 meV in the second, and that gain is counted. One that runs out of steps may have up to 50 meV left. The size correction (after Kumagai and Oba) uses a static permittivity of 16.2 to 19.0 by axis, from our DFT code's perturbation theory with r²SCAN. That functional gives this crystal next to no gap, so the permittivity is a rough one, from a coarse k-mesh that avoids the points of high symmetry.", "A shallow level's depth isn't the hybrid's own, since the model takes its mass and permittivity from the study in r²SCAN.", "The remaining notes are on the crystal's structure and ground state.", "r²SCAN+rVV10 puts Cu's and Ag's filled d levels too high, so such a compound's gap is typically 0.6 to 1.1 eV too narrow, and can close."], "caution": "Some of these results are doubtful; see the notes after them.", "values": {"host_band_gap_eV": 0.42, "stable_charges": [1, 0], "transition_levels": [{"charges": "+1/0", "above_valence_band_eV": 0.42, "below_conduction_band_eV": 0.0, "kind": "shallow donor"}]}, "structure": {"cell": {"a": 12.838, "b": 5.965, "c": 5.95, "beta": 116.75}, "sites": [["Cu", "4c", 0.2498, 0, 0.2773], ["Hg", "2a", 0, 0.5035, 0], ["Ge", "2b", 0, 0.0315, 0.5], ["Te", "4c", 0.1416, 0.7773, 0.8699], ["Se", "4c", 0.134, 0.2424, 0.3976]], "relaxed_in": "r²SCAN+rVV10", "starting_structure": "a calculated one from the Open Quantum Materials Database"}, "ground_state": {"method": "r²SCAN+rVV10", "program": "our DFT code", "energy_above_hull_meV_per_atom": 20, "magnetic_order": "none"}, "notes_on_the_results": {"notes": ["VASP then ran HSE06 on three of the defect's structures and on the perfect cell, with the atoms held. Those are the states that were stable in r²SCAN or might become so, and the hybrid hasn't tested any other charge. The valence-band top is the perfect cell's highest level, moved by r²SCAN's step from its k-point to the true top, and the gap of 0.4 eV is HSE06's by our DFT code. Spin–orbit coupling is left out, and may narrow that gap by up to a few tenths of an eV.", "As the Fermi level rises through the gap, the defect's charge goes from +1 to 0. (+1/0) is shallow: no deeper state of its electron was found, and a hydrogen-like model with a calculated band mass of 0.095 free-electron masses binds it by under 0.01 eV. No negative state was found to be stable in the gap (though the crossing (+1/−1) lies only 0.25 eV inside the conduction band).", "Counting from the valence-band top, the study from r²SCAN+rVV10's energies, in the same gap, has (+1/0) shallow, under 0.01 eV from the conduction-band bottom by a hydrogen-like model.", "At a charge of +1, it has 1 Se at 1.56 Å and 1 Cu at 1.86 Å.", "In HSE06 some of the charge is in a band at a charge of 0, so that state is left out.", "These further numbers aren't settled. A state at a charge of 0 isn't counted, since some of the charge is in a band. If it is counted, then by HSE06's own states, at +1, 0 and −1, (+1/0) lies 0.76 eV inside the conduction band. The energy of so spread a hole depends on the cell. At its one k-point, the perfect crystal's highest filled level lies 0.25 eV below the valence-band top, and the hole gains up to 0.11 eV by exchange with itself.", "Only its likeliest places were calculated, so a lower one may have been missed. With so narrow a gap in r²SCAN the bands are far from parabolic, so the band mass is rough, and so is a shallow level's depth. Only the nearest neighbours are listed, so longer bonds may be left out.", "In r²SCAN+rVV10 the crystal's bands meet or nearly do, so its step to the valence-band top is rough."]}, "run_times": {"this_property": ["Our DFT code, r²SCAN single point (8 atoms, 48 k-points): 11 s on 4 vCPUs (AMD EPYC).", "Our DFT code, r²SCAN single point (8 atoms, 432 k-points): 17 s on 16 vCPUs (AMD EPYC).", "Our DFT code, r²SCAN single point with band energies (8 atoms, 216 k-points, bands at 282 k-points): 35 s on 16 vCPUs (AMD EPYC).", "Our DFT code, r²SCAN single point with band energies, 3 runs (8 atoms): from 13 s (5×5×5 k-mesh, bands at 4 k-points) to 29 s (216 k-points, bands at 15 k-points) on 4 vCPUs (AMD EPYC), summing to 69 s.", "Our DFT code, HSE06 single point with band energies, 2 runs (8 atoms, 75 k-points): 2.3 min (bands at 2 k-points) and 2.4 min (bands at 5 k-points) on 16 vCPUs (AMD EPYC).", "Our DFT code, HSE06 single point (8 atoms, 75 k-points): 1.8 min on 16 vCPUs (AMD EPYC).", "Our DFT code, r²SCAN DFPT permittivity and Born charges with their ground state (8 atoms, 42 k-points): 3.1 min on 16 vCPUs (AMD EPYC).", "Our DFT code, r²SCAN DFPT Γ-point phonons with their ground state (8 atoms, 42 k-points): 14 min on 16 vCPUs (AMD EPYC).", "pydefect, finite-size charge corrections, 14 runs: 1 to 4 s each on 4 vCPUs, summing to 33 s.", "Its runs, timed or not, include those on the perfect crystal, and the semilocal search for the defect's structures."]}}